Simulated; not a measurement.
{"formula": "Mg3Rh2Cu", "space_group": "P4/mmm", "property": "plasma frequency and Fermi velocity", "method": {"name": "r²SCAN", "program": "The DFT code and BoltzTraP2 26.3.1", "known_error": "In our tests on 28 metals, its plasma frequencies missed the measured ones by 13% in the median and were mostly too high, most of all in the magnets Fe and FeSn, at 1.7 and 2.6 times the measured."}, "notes": ["BoltzTraP2 interpolated the bands from 216 irreducible k-points. The sums over the Fermi surface are at 300 K, without spin–orbit coupling. The plasma frequency is Drude's, unscreened. All electrons are taken to have one mean free path λ, which isn't calculated. Correlations that make electrons heavier are left out."], "structure": {"cell": {"a": 3.15, "c": 8.983}, "sites": [["Mg", "1a", 0, 0, 0], ["Mg", "2g", 0, 0, 0.3279], ["Rh", "2h", 0.5, 0.5, 0.1723], ["Cu", "1d", 0.5, 0.5, 0.5]], "relaxed_in": "r²SCAN", "starting_structure": "a calculated one from the Open Quantum Materials Database"}, "values": {"plasma_frequency_eV": 5.31, "rms_fermi_velocity_1e5_m_per_s": 7.07, "resistivity_times_mean_free_path_1e-16_ohm_m2": 12.9, "lowest_plasma_frequency_eV": 5.18, "highest_plasma_frequency_eV": 5.57, "resistivity_times_mean_free_path_along_best_axis_1e-16_ohm_m2": 12.9, "resistivity_times_mean_free_path_along_worst_axis_1e-16_ohm_m2": 12.9}, "ground_state": {"method": "r²SCAN", "program": "dft", "energy_above_hull_meV_per_atom": 29, "magnetic_order": "none"}, "notes_on_the_results": {"notes": ["The plasma frequency is 5.18 eV in the ab plane and 5.57 along c, with a root mean square of 5.31. On their own k-mesh, these sums have 0.32 states per eV and atom at the Fermi level.", "The remaining notes are on the crystal's structure and ground state.", "The crystal lies 29 meV per atom above another structure of this formula, one from Alexandria in space group Cmmm."]}, "run_times": {"this_property": ["r²SCAN single point with band energies, 3 runs (6 atoms, 486 k-points): from 9 s (bands at 98 k-points) to 18 s (bands at 320 k-points) on 4 vCPUs (AMD EPYC), summing to 41 s.", "BoltzTraP2, band interpolation and Boltzmann transport, 2 runs (6 atoms, 6 bands): 16 s (98 irreducible k-points) and 16 s (216 irreducible k-points) on 4 vCPUs (Intel Xeon).", "Together these used 4.9 vCPU-minutes."]}}